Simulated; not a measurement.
{"formula": "Mg2InIrO6", "space_group": "R3", "property": "magnetic ground state among collinear orders", "method": {"name": "r²SCAN", "program": "dft", "known_error": "On insulators without a U in our tests, it told rightly whether a magnet has a net moment or is an antiferromagnet in 124 of 135, missed measured ordered moments by 0.4 μB on average, and gave an order to 9 of 22 that really have none. Its competing phases and elements may have used any of our builds. Put on one zero, their energies agreed within 0.13 meV per atom in nine of ten, but about one magnetic run in fifty ended in another state."}, "notes": ["The moments are spins alone, and a site's is that within a sphere whose radius is about 0.4 of its atom's shortest bond. That holds only a third to three quarters of a 4d or 5d ion's spin.", "A label such as O1 counts that element's sites, in the structure's order.", "The values with spin–orbit coupling rest on a further run, with no atom moved and the spins started along c. All the others leave it out.", "The magnetic orders were compared without spin–orbit coupling, which is strong on Ir, and can change which is lowest."], "caution": "Some of these results are doubtful; see the notes after them.", "values": {"magnetic_order": "antiferromagnetic", "kind_of_order_is_decided_in_this_method": true, "net_moment_μB_per_formula_unit": 0.0, "site_moments_μB": {"Ir": [0.81, -0.81], "O1": [0.09, -0.09, 0.05, -0.05, 0.02, -0.02], "O2": [0.23, -0.23, 0.09, -0.09]}, "with_spin_orbit": {"sizes_of_spin_moments_μB": {"Ir": 0.72, "O": {"from": 0.03, "to": 0.2}}}, "without_it_on_the_same_k_points": {"sizes_of_spin_moments_μB": {"Ir": 0.81, "O": {"from": 0.02, "to": 0.23}}}, "list_of_orders": [{"order": "parallel spins", "energy_meV_per_magnetic_atom": 0}, {"order": "spins opposed in none of the Ir–Ir pairs at 5.22 Å and all at 5.56 Å", "energy_meV_per_magnetic_atom": 1.6}, {"order": "the ground state's order (spins opposed in 2/3 of the Ir–Ir pairs at 5.22 Å and 1/3 at 5.56 Å)", "energy_meV_per_magnetic_atom": 4.4}, {"order": "spins opposed in 2/3 of the Ir–Ir pairs at 5.22 Å and 2/3 at 5.56 Å", "energy_meV_per_magnetic_atom": 8.3}]}, "structure": {"cell": {"a": 5.22, "c": 14.03}, "sites": [["Mg", "3a", 0, 0, 0], ["Mg", "3a", 0, 0, 0.4927], ["In", "3a", 0, 0, 0.209], ["Ir", "3a", 0, 0, 0.6963], ["O", "9b", 0.0121, 0.7154, 0.6049], ["O", "9b", 0.0256, 0.3394, 0.7658]], "relaxed_in": "r²SCAN", "starting_structure": "a calculated one from the Alexandria database"}, "ground_state": {"method": "r²SCAN", "program": "dft", "energy_above_hull_meV_per_atom": 74}, "notes_on_the_results": {"notes": ["By their coarse meshes of k-points, the list's energies can be several meV off.", "Spins are opposed in 2/3 of the Ir–Ir pairs at 5.22 Å and in 1/3 at 5.56 Å. The spins form alternating (101) layers, 4.3 Å apart.", "This is the lowest state found from seven collinear starts. The list's distances and energies, per Ir, are from rougher runs with fewer k-points, on the structure to which parallel spins first relaxed. With the two compared states relaxed and with the full k-points, this state lies 5.5 meV per Ir below parallel spins. The list leaves out the state without moments, which lies at +259. In the list, the states at 0 and +1.6 are metals.", "The starting structure's symmetry leaves electrons in a partly filled degenerate level, which this order's lower symmetry splits. Parallel spins weren't found with the same distortion, so the small difference between the two may hold more than a coupling of the spins.", "In its magnetic order, a distortion strains the crystal by up to 0.8% and shifts atoms by up to 0.05 Å, which is averaged out in the structure that is given. Before that averaging, Ir has 6 O at 1.91 to 2.01 Å.", "Without a U, the gap in r²SCAN of a compound with moments on an open d shell can be several times too narrow.", "By the formula's charges, its Ir has four 5d electrons, and in an octahedron spin–orbit coupling usually leaves such an ion with no moment (J = 0). So the real crystal may well have no moments on Ir, and no order of them. In our tests K₂OsBr₆ and Ba₂YIrO₆ kept their moments even with the coupling, though both are really non-magnetic (Warzanowski et al., doi:10.1103/PhysRevB.108.125120, 2023; and Hammerath et al., arXiv:1707.06027, 2017)."]}}